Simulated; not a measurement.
{"formula": "Y6MoO12", "space_group": "R-3", "property": "point defect", "of": {"defect": "interstitial H"}, "method": {"name": "DD-RSH-CAM supercell at one k-point, with the atoms relaxed from where r²SCAN left them after a search in PBEsol, and corrected for its size, with r²SCAN's changes of energy in a larger supercell of 152 atoms", "program": "VASP 6.6.1, with our DFT code for the band gap and the permittivities, and pydefect 0.10.1 for the correction", "known_error": "This sort of defect wasn't checked systematically, but donors' levels deeper than 0.1 eV were 0.4 eV from measured ones on average, and anion vacancies' 0.2 eV; those tests had no larger supercell and no relaxation in the hybrid."}, "notes": ["Charges from +1 to −1 were calculated, in a supercell of 76 atoms whose images lie 9.8 Å apart. There, at one mean-value k-point, away from Γ, VASP relaxed 20 defect structures with PBEsol, and then, with r²SCAN, the best at each charge that the defect held. A relaxation stops, often at its first step in the second functional, once it is predicted to gain under 4 meV more in the first or 8 meV in the second, and that gain is counted. One that runs out of steps may have up to 50 meV left. The size correction (after Kumagai and Oba) uses a static permittivity of 18 to 32 by axis.", "VASP then relaxed the perfect cell and four of the defect's structures in DD-RSH-CAM, on the same lattice. The perfect cell's atoms moved by up to 0.04 Å, which gained 0.31 eV, and the defect's structures were given the same moves beforehand. The valence-band top is the perfect cell's highest level, moved by r²SCAN's step from its k-point to the true top. The gap of 5.13 eV is DD-RSH-CAM's by our DFT code on r²SCAN's structure, plus the 0.40 eV by which relaxing widened it at the cell's k-point. DD-RSH-CAM's share of exact exchange falls from 100% at short range to 22% at long range, which is the inverse of the crystal's electronic permittivity, and is half way between at 0.3 Å. Where a band edge is made of d levels whose shell isn't full, DD-RSH-CAM's gap can be far too wide: by 1 to 3 eV in the monoxides from MnO to NiO (Liu et al., 2020, J. Phys.: Condens. Matter 32, 015502). In our tests it is 0.7 eV too wide in TiO₂, whose shell is empty, and in LiCoO₂, whose cobalt has no moment, it is 6.5 eV where HSE06 gives 4.2.", "Only its likeliest places were calculated, so a lower one may have been missed. Only the nearest neighbours are listed, so longer bonds may be left out.", "The remaining notes are on the crystal's structure and ground state.", "The gap in r²SCAN is typically 20 to 30% too narrow, by our tests."], "values": {"host_band_gap_eV": 5.13, "stable_charges": [1, 0], "further_charges_may_be_stable": true, "transition_levels": [{"charges": "+1/0", "above_valence_band_eV": 3.46, "below_conduction_band_eV": 1.67}], "capture_of_a_carrier": {"charge_before": 0, "captures": "hole", "zero_phonon_line_eV": 3.46, "relaxation_energy_eV": 1.16, "mean_phonon_energy_meV": 76, "huang_rhys_factor": 15.3, "classical_barrier_to_nonradiative_capture_eV": 1.13, "emission_peak_if_radiative_eV": 2.3, "emission_width_at_300_K_eV": 0.74}}, "structure": {"cell": {"a": 9.75, "c": 9.326}, "sites": [["Y", "18f", 0.0424, 0.2551, 0.6439], ["Mo", "3a", 0, 0, 0], ["O", "18f", 0.032, 0.2235, 0.4003], ["O", "18f", 0.038, 0.1828, 0.8879]], "relaxed_in": "r²SCAN", "starting_structure": "a calculated one from the Materials Cloud three-dimensional crystals database, as copied in the data set Massive Atomic Diversity"}, "ground_state": {"method": "r²SCAN", "program": "our DFT code", "energy_above_hull_meV_per_atom": 0, "magnetic_order": "none"}, "notes_on_the_results": {"notes": ["With r²SCAN, VASP also relaxed the states that are stable or nearly so in a larger supercell, of 152 atoms whose images lie 12.9 Å apart, and corrected them likewise. That changed their energies by −0.02 eV at +1 and −0.01 eV at 0. DD-RSH-CAM wasn't run in that cell, and its energies at those charges are given the same changes.", "As the Fermi level rises through the gap, the defect's charge goes from +1 to 0. (+1/0) lies 3.46 eV above the valence-band top and 1.67 eV below the conduction-band bottom. No negative state was found to be stable in the gap (but no starting structure put a second electron into the first one's distortion).", "Counting from the valence-band top, the study from r²SCAN's energies, in HSE06's gap of 3.6 eV, has (+1/0) at 2.60 eV. That puts (+1/0) 1.04 eV below HSE06's conduction-band bottom. That study's energy at a charge of 0 isn't plain r²SCAN's, whose self-interaction tends to spread a carrier. The trapped electron's energy is taken from its orbital, as calculated in the same structure without that carrier.", "At a charge of +1, it has 1 O at 0.97 Å. At a charge of 0, with one unpaired electron and 84% of the atoms' spin on one Mo, it has 1 O at 0.97 Å.", "At a charge of −1 it can rearrange, but the best such structure that was found misses being stable by 0.79 eV where it comes nearest: it has 3 Y at 2.10 Å and 3 O at 2.39 Å.", "The defect's own relaxation in DD-RSH-CAM gained 0.02 eV at +1, 0.05 eV at 0 and 0.01 eV at −1. With self-interaction taken out, the study in r²SCAN traps an electron 1.04 eV from the conduction-band bottom, at a charge of 0. Methods can differ by half an eV or more on such a carrier, even on one structure.", "From H₂ gas at 1000 K and 1 bar, whatever else that would form, H⁺ costs −3.32 eV with the Fermi level at the valence-band top.", "At a charge of 0 the defect can capture a hole from the valence-band top, which frees 3.46 eV. The atoms then move, by 1.9 amu^½ Å in mass-weighted distance, and give 1.16 eV to phonons, so the emission peaks at 2.30 eV. Of that relaxation, 0.33 eV is the correction for the cell's size, mostly for the ions' polarisation beyond it. The motion and its forces are only those within the cell. By the forces that set off that motion, the phonons' mean energy is 76 meV, and so the Huang–Rhys factor is 15. That makes the band 0.70 eV wide at half its height in the cold, and 0.74 eV at 300 K. The two states' parabolas cross 1.1 eV up, which is the classical barrier to capture without light. Any error in DD-RSH-CAM's gap passes into these energies. Stiff modes rule the phonons' mean energy, so the Huang–Rhys factor is a lower bound. This hybrid's light wasn't checked against measurement."]}, "run_times": {"this_property": ["Our DFT code, r²SCAN DFPT permittivity and Born charges with their ground state (19 atoms, 81 k-points, further k-points of its own for the field's response): 16 s on 16 vCPUs (AMD EPYC).", "Our DFT code, RPA@r²SCAN dielectric matrix at one q-point with its ground state (19 atoms, 4 k-points, 1,068 empty bands, 150 eV screening cutoff): 23 s on 16 vCPUs (AMD EPYC).", "Our DFT code, DD-RSH-CAM single point (19 atoms, 54 k-points): 72 s on 16 vCPUs (AMD EPYC).", "Our DFT code, DD-RSH-CAM's screened stand-in single point with band energies (19 atoms, 54 k-points, bands at 5 k-points): 2.8 min on 16 vCPUs (AMD EPYC).", "Our DFT code, r²SCAN single point (19 atoms, 54 k-points): 7 s on 4 vCPUs (Intel Xeon 6975P-C).", "Our DFT code, HSE06 single point with band energies (19 atoms, 54 k-points, bands at 5 k-points): 1.8 min on 16 vCPUs (AMD EPYC).", "Our DFT code, r²SCAN single point with band energies (19 atoms, 100 k-points, bands at 4 k-points): 10 s on 4 vCPUs (Intel Xeon Platinum 8488C).", "Our DFT code, r²SCAN DFPT Γ-point phonons, permittivity and Born charges with their ground state (19 atoms, 81 k-points, further k-points of its own for the field's response): 40 s on 16 vCPUs (AMD EPYC).", "pydefect, finite-size charge corrections, 30 runs: 2 to 4 s each on 4 vCPUs (AMD EPYC), summing to 84 s.", "Its runs, timed or not, include those on the perfect crystal, and the semilocal search for the defect's structures."]}}